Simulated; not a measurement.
{"formula": "CuScSnTeSe2", "space_group": "Cmcm", "property": "effective masses", "method": {"name": "r²SCAN without spin–orbit coupling or phonons, as the bare bands' conductivity masses, averaged over each edge's carriers at 300 K", "program": "The DFT code and BoltzTraP2 26.3.1", "known_error": "Our tests don't cover masses that fail their checks, or that are from a gap under 0.1 eV."}, "notes": ["Carrier masses, by BoltzTraP2 on the DFT code's bands in r²SCAN without spin–orbit coupling, whose gap is 0.08 eV. They are averaged over the carriers in all of a band edge's valleys at 300 K, with one relaxation time. Below, k is in the reciprocal axes of the conventional cell. The figures in these notes are only a guide, and aren't given as values.", "The remaining notes are on the crystal's structure and ground state.", "r²SCAN puts Cu's and Ag's filled d levels too high, so such a compound's gap is typically 0.6 to 1.1 eV too narrow, and can close."], "caution": "Some of these results are doubtful; see the notes after them.", "structure": {"cell": {"a": 3.977, "b": 13.568, "c": 10.701}, "sites": [["Cu", "4c", 0, 0.4671, 0.25], ["Sc", "4a", 0, 0, 0], ["Sn", "4c", 0, 0.7875, 0.25], ["Te", "4c", 0, 0.0924, 0.25], ["Se", "8f", 0, 0.3685, 0.061]], "relaxed_in": "r²SCAN", "starting_structure": "a calculated one from the Open Quantum Materials Database"}, "values": {"electron_mass_mₑ": null, "hole_mass_mₑ": null}, "ground_state": {"method": "r²SCAN", "program": "dft", "energy_above_hull_meV_per_atom": 110, "magnetic_order": "none"}, "notes_on_the_results": {"notes": ["Electrons, whose edge lies at a point near k = (0.35, 1, 0): 0.35 mₑ along a, 0.42 along c and 0.44 along b, with a harmonic mean of 0.40. Their density-of-states mass, with all bands and valleys, is 0.68 mₑ. At the edge's own wavevector, the next band lies 0.55 eV higher. Among the states within 0.1 eV of the edge, that vertical distance falls to about 0.39 eV.", "Holes, whose edge lies at the zone-boundary point k = (0, 1, 0): 0.18 mₑ along a, 0.65 along c and 1.57 along b, with a harmonic mean of 0.38. Their density-of-states mass, with all bands and valleys, is 0.53 mₑ. At the edge's own wavevector, the next band lies 0.60 eV lower. Among the states within 0.1 eV of the edge, that vertical distance falls to about 0.44 eV.", "With a gap under 0.1 eV the masses are unsure, since a slight error in the levels could close it, or change a light mass greatly."]}, "run_times": {"this_property": ["r²SCAN single point with band energies, 6 runs (12 atoms, 160 k-points): from 11 s (bands at 48 k-points) to 27 s (bands at 320 k-points) on 16 vCPUs (AMD EPYC), summing to 2.0 min.", "r²SCAN single point with band energies (12 atoms, 160 k-points, bands at 1 k-point): 22 s on 4 vCPUs (AMD EPYC).", "BoltzTraP2, band interpolation and Boltzmann transport (12 atoms, 6 bands, 725 irreducible k-points): 16 s on 4 vCPUs (AMD EPYC).", "Together these used 34 vCPU-minutes."]}}